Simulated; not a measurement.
{"formula": "Ag3BiS3", "space_group": "P2_1/c", "property": "relaxed structure and formation energy", "method": {"name": "r²SCAN", "program": "dft", "known_error": "On compounds other than oxides and halides in our tests, it missed measured formation enthalpies by 0.06 eV per atom and volumes by 1.6% on average. Its competing phases and elements may have used any of our builds. Put on one zero, their energies agreed within 0.13 meV per atom in nine of ten, but about one magnetic run in fifty ended in another state."}, "notes": ["A learned potential took the relaxation's first steps, and DFT finished it. No distortion of lower symmetry was looked for, except any that an order of spins or orbitals brings, so the crystal may be unstable against one.", "The values with spin–orbit coupling rest on a further run, with no atom moved. All the others leave it out. In our tests on four compounds of Pb, formation energies lay 0.12 eV per atom below measured enthalpies on average without the coupling, and 0.03 below with it.", "The hull is built from a list of measured and predicted phases of these elements, in the same method. Most of those were relaxed by a learned potential and then loosely by DFT, which in a few left the potential's cell as it was.", "In our tests the cohesive energies of 22 transition metals missed by 0.4 eV per atom on average, and a compound carries its elements' errors in proportion.", "Without spin–orbit coupling, which lowers free atoms of Tl, Pb, Bi and Po, the cohesive energy is too high.", "A label such as Ag1 counts that element's sites, in the structure's order.", "The formation energy is relative to fcc Ag, rhombohedral Bi and orthorhombic S₈.", "r²SCAN puts Cu's and Ag's filled d levels too high, so such a compound's gap is typically 0.6 to 1.1 eV too narrow, and can close.", "With spin–orbit coupling a gap in r²SCAN is usually too narrow, so it needn't be nearer the real one than the gap without."], "caution": "Some of these results are doubtful; see the notes after them.", "structure": {"cell": {"a": 6.991, "b": 15.668, "c": 6.338, "beta": 115.56}, "sites": [["Ag", "4e", 0.0247, 0.2407, 0.3125], ["Ag", "4e", 0.0823, 0.5987, 0.5307], ["Ag", "4e", 0.4337, 0.1981, 0.2204], ["Bi", "4e", 0.3115, 0.0386, 0.6802], ["S", "4e", 0.031, 0.6342, 0.9365], ["S", "4e", 0.2858, 0.0585, 0.2614], ["S", "4e", 0.4354, 0.6615, 0.6044]], "relaxed_in": "r²SCAN", "before_relaxation": {"source": "a guess, made by putting other elements into another crystal's structure, and relaxing or resizing it with learned potentials", "space_group": "P2_1/c", "cell": {"a": 7.069, "b": 15.486, "c": 6.441, "beta": 115.54}, "sites": [["Ag", "4e", 0.01, 0.241, 0.3162], ["Ag", "4e", 0.0798, 0.5937, 0.5226], ["Ag", "4e", 0.4498, 0.1993, 0.2144], ["Bi", "4e", 0.3126, 0.0378, 0.673], ["S", "4e", 0.027, 0.6337, 0.9269], ["S", "4e", 0.2884, 0.0621, 0.2635], ["S", "4e", 0.4295, 0.6595, 0.6009]]}}, "values": {"formation_energy_eV_per_atom": -0.232, "energy_above_hull_meV_per_atom": 5, "cohesive_energy_eV_per_atom": 3.05, "band_gap_eV": 1.35, "gap_is_direct": false, "least_direct_gap_eV": 1.51, "density_g_per_cm3": 6.67, "volume_Å3_per_atom": 22.37, "magnetic_order": "none", "formation_energy_with_spin_orbit_eV_per_atom": -0.194, "band_gap_with_spin_orbit_eV": 1.19, "least_direct_gap_with_spin_orbit_eV": 1.33, "dimensions_of_bonding": 3, "is_polar": false, "nearest_neighbours_Å": {"Ag–S": 2.44, "Bi–S": 2.57}, "neighbours": {"Ag1": "4 S (2 at 2.44 to 2.45 and 2 at 3.40 to 3.48 Å, the nearest two 160° apart) and 6 Ag at 2.92 to 3.23 Å [2 more S at 3.80 to 3.89 Å]", "Ag2": "4 S at 2.51 to 2.90 Å and 2 Ag at 2.92 and 2.97 Å [AgS₄, with angles of 86 to 148°]", "Ag3": "3 S (1 at 2.46, 1 at 2.48 and 1 at 2.65 Å) and 1 Ag at 3.07 Å [AgS₃, with angles of 101, 111 and 146°]", "Bi": "5 S (3 at 2.57 to 2.64 and 2 at 3.08 to 3.31 Å) [1 more S at 3.78 Å]", "S1": "3 Ag (1 at 2.44, 1 at 2.45 and 1 at 2.80 Å) and 2 Bi at 2.64 and 3.31 Å", "S2": "3 Ag (1 at 2.48, 1 at 2.52 and 1 at 2.90 Å) and 2 Bi at 2.60 and 3.08 Å", "S3": "4 Ag (3 at 2.46 to 2.65 and 1 at 3.40 Å) and 1 Bi at 2.57 Å"}, "shortest_distances_of_other_pairs_Å": {"Ag–Bi": 3.9, "Bi–Bi": 3.95}, "lowest_mixture_of_other_formulas": [{"formula": "AgBiS2", "space_group": "P3_121", "share_of_atoms": 0.571, "formation_energy_eV_per_atom": -0.32, "structure_is_from": "our own calculations"}, {"formula": "Ag2S", "space_group": "Cmcm", "share_of_atoms": 0.429, "formation_energy_eV_per_atom": -0.125, "structure_is_from": "the Materials Project"}], "energy_above_that_mixture_meV_per_atom": 5}, "notes_on_the_results": {"notes": ["Through its 4 S, Ag1 shares edges with 1 Ag and 1 Bi, and corners with 8 Ag (Ag–S–Ag 63 to 148°) and 5 Bi. Through its 4 S, Ag2 shares edges with 2 Ag and 2 Bi, and corners with 7 Ag (Ag–S–Ag 67 to 148°) and 3 Bi. Through its 3 S, Ag3 shares corners with 9 Ag (Ag–S–Ag 63 to 146°) and 4 Bi. Through its 5 S, Bi shares edges with 3 Ag and 2 Bi, and corners with 12 Ag.", "Another structure of this formula, one built by analogy with a form of Ag₃SbS₃, in space group R3c, lies 12 meV per atom above the crystal.", "No moments survive from a start with parallel spins.", "The band gap is indirect, from a point near k = (0.26, 0, −0.16) to a point near k = (0.35, 0, −0.51). The least direct gap lies at a point near k = (0.39, 0, −0.54). Here k is in the reciprocal axes of the conventional cell.", "Its band edges weren't searched for again with spin–orbit coupling, so its gap with that may be too wide."]}, "run_times": {"relaxation_and_ground_state": ["The learned potential PET-MAD, first guess at the structure, which DFT may not use (28 atoms): 10 s on 4 vCPUs (Intel Xeon).", "r²SCAN single point, 2 runs (28 atoms): 28 s (16 k-points, spin-polarised) and 44 s (72 k-points) on 16 vCPUs (Intel Xeon).", "r²SCAN single point (28 atoms, 10 k-points): 22 s on 4 vCPUs (Intel Xeon).", "r²SCAN relaxation (28 atoms, 16 k-points, 8 steps): 50 s on 16 vCPUs (Intel Xeon).", "r²SCAN single point with band energies, 3 runs (28 atoms, 16 k-points): from 17 s (bands at 10 k-points) to 35 s (bands at 57 k-points) on 16 vCPUs, summing to 78 s.", "r²SCAN+SOC single point with band energies (28 atoms, 10 k-points, bands at 14 k-points): 87 s on 16 vCPUs (Intel Xeon).", "Together these used 79 vCPU-minutes."]}}